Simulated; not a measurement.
{"formula": "FePd9Bi2", "space_group": "P4/mmm", "property": "electric field gradients and quadrupole couplings", "method": {"name": "r²SCAN", "program": "our DFT code", "known_error": "In our tests on 74 crystals, none a known magnet or with a U, 83 quadrupole couplings lay typically 10% from the measured ones, but small ones can be far off, and in four salts with nearly degenerate d orbitals Fe's Mössbauer splittings were mostly 1.6 to 3 times too large."}, "notes": ["The gradients are for atoms at rest. Vzz is the tensor's principal value of largest size. A coupling is the size of eQVzz/h, for the isotope's tabulated quadrupole moment Q (Stone, IAEA, INDC(NDS)-0833, 2021, and for Bi arXiv:2503.19488). A site's number counts its element's sites in the structure's order. The gradients are calculated with harder PAW data than usual, which can change the gradients at elements other than Bi by about a tenth.", "Spin–orbit coupling is left out, which can move the gradients at and beside Bi. In our tests it moved some heavy elements' by next to nothing, and Bi's in Bi₂Se₃ by over half.", "The gradients are those of the magnetic state, whose order, uneven filling of the orbitals or slight distortion can give a site a gradient or an asymmetry that the structure's symmetry forbids. Where it makes a site's atoms differ, the largest is given. An NQR line leaves out the hyperfine field of that order, which would split it.", "The remaining notes are on the crystal's structure and ground state.", "r²SCAN puts the magnetic metals Cr, Fe and Co too low in energy beside many of their compounds, so one that has been made can seem unstable, most of all where that element is among its competing phases.", "r²SCAN can give a metal moments that are too large, or that the real one lacks, and can choose the wrong order."], "caution": "Some of these results are doubtful; see the notes after them.", "structure": {"cell": {"a": 4.029, "c": 12.035}, "sites": [["Fe", "1a", 0, 0, 0], ["Pd", "1c", 0.5, 0.5, 0], ["Pd", "2e", 0, 0.5, 0.5], ["Pd", "2h", 0.5, 0.5, 0.3302], ["Pd", "4i", 0, 0.5, 0.1513], ["Bi", "2g", 0, 0, 0.3219]], "relaxed_in": "r²SCAN", "starting_structure": "a calculated one from the Alexandria database"}, "values": {"sites": {"Fe": {"Vzz_1e21_V_per_m2": -1.03, "asymmetry": 0.0}, "Pd1": {"Vzz_1e21_V_per_m2": -3.98, "asymmetry": 0.0, "isotope": "105Pd", "quadrupole_coupling_size_MHz": 63.6, "highest_NQR_line_MHz": 19.1}, "Pd2": {"Vzz_1e21_V_per_m2": -8.42, "asymmetry": 0.15, "isotope": "105Pd", "quadrupole_coupling_size_MHz": 134, "highest_NQR_line_MHz": 40.1}, "Pd3": {"Vzz_1e21_V_per_m2": -9.41, "asymmetry": 0.0, "isotope": "105Pd", "quadrupole_coupling_size_MHz": 150, "highest_NQR_line_MHz": 45.0}, "Pd4": {"Vzz_1e21_V_per_m2": -6.61, "asymmetry": 0.26, "isotope": "105Pd", "quadrupole_coupling_size_MHz": 105, "highest_NQR_line_MHz": 31.2}, "Bi": {"Vzz_1e21_V_per_m2": 3.55, "asymmetry": 0.0, "Vzz_axis": "along c", "isotope": "209Bi", "quadrupole_coupling_size_MHz": 36.2, "highest_NQR_line_MHz": 6.04}}}, "ground_state": {"method": "r²SCAN", "program": "our DFT code", "energy_above_hull_meV_per_atom": 13, "magnetic_order": "ferromagnetic"}, "notes_on_the_results": {"notes": ["At Bi, a coarser mesh of k-points changes the gradient by 5%.", "By Löwdin's projections, Bi's p orbital along the axis of Vzz holds 1.01 electrons, and the two across it 1.01 each on average. These counts move charge from anions to cations, so they compare only between sites with like neighbours, and to about 0.03 electron. In our tests an imbalance of under 0.2 electron followed the gradient poorly.", "The gradient at Pd1, Pd2, Pd3 and Pd4 is what is left of large parts that cancel. In our repeats of gradients over 0.3 × 10²¹ V/m² that passed our other checks, our DFT code's and VASP's sizes differed by over a quarter at 3 of 36 sites of Pd and 12 of 55 of Pt.", "At Fe, Pd1, Pd2, Pd3 and Pd4, a coarser mesh of k-points may change the gradient by up to a quarter, or by 0.04 × 10²¹ V/m² where it is small."]}, "run_times": {"this_property": ["Our DFT code, r²SCAN single point with electric field gradients, 2 runs (12 atoms, spin-polarised, 800 eV cutoff): 72 s (432 k-points) and 95 s (968 k-points) on 16 vCPUs (AMD EPYC).", "Our DFT code, r²SCAN single point (12 atoms, 484 k-points, spin-polarised): 41 s on 16 vCPUs (AMD EPYC).", "Together these used 55 vCPU-minutes."]}}